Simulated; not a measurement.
{"formula": "Nb3Ge", "space_group": "Pm-3n", "property": "sound speeds, the Debye temperature, and rough estimates of the thermal conductivity", "method": {"name": "Christoffel's equation for sound, starting from the crystal as relaxed in vdW-DF3-opt2", "program": "VASP 6.6.1", "run_in": "vdW-DF3-opt2", "by_quantity": ["Debye temperature, longitudinal speed of sound, transverse speed of sound: vdW-DF3-opt2, from the elastic constants"], "in_general": "The elastic constants, from strained cells in the ground state's own method, give the speeds and the Debye temperature. Cahill's model gives the conductivity of a glass, and Slack's formula a rough one for the crystal, with no scattering calculated and the anharmonicity guessed from Poisson's ratio. In our test on 51 measured crystals, with r²SCAN's elastic constants, Slack's was typically off by a factor of 2.6, either way. The ground state's own program gives the stresses. Our own scripts fit the elastic constants to them, and apply the published formulas."}, "structure": {"cell": {"a": 5.129}, "sites": [["Nb", "6c", 0.25, 0, 0.5], ["Ge", "2a", 0, 0, 0]], "relaxed_in": "vdW-DF3-opt2", "starting_structure": "a calculated one from the Materials Project"}, "values": {"longitudinal_sound_speed_of_a_polycrystal_in_km/s": 5.54, "shear_sound_speed_of_a_polycrystal_in_km/s": 2.68, "Debye_mean_of_the_sound_speeds_in_km/s": 3.01, "highest_sound_speed_in_any_direction_in_km/s": 5.6, "lowest_sound_speed_in_any_direction_in_km/s": 2.62, "acoustic_impedance_of_a_polycrystal_in_MRayl": 47.9, "Debye_temperature_from_the_elastic_constants_in_K": 349, "least_lattice_thermal_conductivity_at_300_K_by_Cahill's_model_in_W/(m_K)": 0.82, "lattice_thermal_conductivity_at_300_K_by_Slack's_formula_in_W/(m_K)": null}, "notes_on_the_results": {"notes": ["Sound, from the elastic constants by VASP's vdW-DF3-opt2: in a polycrystal 5.54 km/s lengthwise and 2.68 in shear, from a bulk modulus of 183 GPa, a shear modulus of 61.9 GPa and a density of 8.65 g/cm³. Its acoustic impedance is 47.9 MRayl.", "The three waves' speeds in km/s are 5.60, 2.62 and 2.62 along a. Over all directions they range from 2.62 to 5.60.", "Debye temperature: 349 K, from a mean speed of 3.01 km/s, which is over the single crystal's directions and weights the slowest waves most.", "Cahill's model gives 0.82 W/(m K) at 300 K for the conductivity that its lattice would have as a glass, which is roughly the least that it could have.", "In vdW-DF3-opt2 it is a metal, whose electrons carry and scatter heat, so Slack's estimate is left out."]}, "run_times": {"this_calculation": ["The learned potential PET-OMat, finite-difference Hessian to precondition DFT's relaxation, 2 runs (8 atoms): 8 to 9 s each on 4 vCPUs (AMD EPYC).", "VASP, vdW-DF3-opt2 relaxation in a fixed cell for the elastic constants, 2 runs (8 atoms, 13×13×13 k-mesh): 42 min (6 steps) and 80 min (8 steps) on 16 vCPUs (AMD EPYC).", "Together these used 33 vCPU-hours."]}}